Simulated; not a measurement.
{"formula": "Zr4BiSb", "space_group": "I4mm", "property": "plasma frequency and Fermi velocity", "method": {"name": "r²SCAN", "program": "The DFT code and BoltzTraP2 26.3.1", "known_error": "In our tests on 28 metals, its plasma frequencies missed the measured ones by 13% in the median and were mostly too high, most of all in the magnets Fe and FeSn, at 1.7 and 2.6 times the measured."}, "notes": ["BoltzTraP2 interpolated the bands from 351 irreducible k-points. The sums over the Fermi surface are at 300 K, without spin–orbit coupling. The plasma frequency is Drude's, unscreened. All electrons are taken to have one mean free path λ, which isn't calculated. Correlations that make electrons heavier are left out."], "structure": {"cell": {"a": 4.169, "c": 16.069}, "sites": [["Zr", "2a", 0, 0, 0], ["Zr", "2a", 0, 0, 0.3528], ["Zr", "4b", 0, 0.5, 0.1712], ["Bi", "2a", 0, 0, 0.813], ["Sb", "2a", 0, 0, 0.5352]], "relaxed_in": "r²SCAN", "starting_structure": "a calculated one from the Open Quantum Materials Database"}, "values": {"plasma_frequency_eV": 3.51, "rms_fermi_velocity_1e5_m_per_s": 4.2, "resistivity_times_mean_free_path_1e-16_ohm_m2": 18.0, "lowest_plasma_frequency_eV": 2.39, "highest_plasma_frequency_eV": 3.96, "resistivity_times_mean_free_path_along_best_axis_1e-16_ohm_m2": 14.7, "resistivity_times_mean_free_path_along_worst_axis_1e-16_ohm_m2": 33.0}, "ground_state": {"method": "r²SCAN", "program": "dft", "energy_above_hull_meV_per_atom": 0, "magnetic_order": "none"}, "notes_on_the_results": {"notes": ["The plasma frequency is 3.96 eV in the ab plane and 2.39 along c, with a root mean square of 3.51. On their own k-mesh, these sums have 0.62 states per eV and atom at the Fermi level.", "The resistivity times λ is 14.7 × 10⁻¹⁶ Ω m² in the ab plane and 33.0 along c, with a harmonic mean of 18.0."]}, "run_times": {"this_property": ["r²SCAN single point with band energies, 2 runs (6 atoms, 400 k-points): 13 s (bands at 60 k-points) and 25 s (bands at 157 k-points) on 4 vCPUs (AMD EPYC).", "r²SCAN single point with band energies, 3 runs (6 atoms, 400 k-points): from 13 s (bands at 351 k-points) to 18 s (bands at 320 k-points) on 16 vCPUs (AMD EPYC), summing to 45 s.", "BoltzTraP2, band interpolation and Boltzmann transport, 3 runs (6 atoms): from 4 s (5 bands, 60 irreducible k-points) to 5 s (6 bands, 351 irreducible k-points) on 4 vCPUs (AMD EPYC), summing to 14 s.", "Together these used 15 vCPU-minutes."]}}